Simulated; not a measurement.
{"formula": "ScZr3C2", "space_group": "P-3m1", "property": "Bader charges", "method": {"name": "r²SCAN, with Bader's analysis of the density", "program": "our DFT code", "known_error": "In our tests on over 100 crystals, our DFT code's and VASP's mean charges of an element differed by 0.01 e in the median, and by about 0.3 e at most, in perchlorates, where our DFT code's match a calculation with all the electrons."}, "notes": ["A Bader charge is not an oxidation state: in a salt it's usually smaller, and in an alloy it also counts how the atoms share the space.", "Our own script averages the atoms' charges, and gives any maximum of the density on a bond between two like atoms of a non-metal or metalloid to those atoms.", "Electrons between the atoms, as in an electride, count as an atom's unless the density has a maximum there."], "values": {"mean_charges_e": {"Sc": 1.5, "Zr": 1.0, "C": -2.26}, "mean_basin_volumes_Å3": {"Sc": 12.2, "Zr": 20.7, "C": 15.7}}, "structure": {"cell": {"a": 6.655, "c": 5.507}, "sites": [["Sc", "2d", "1/3", "2/3", 0.2333], ["Zr", "6i", 0.1694, 0.8306, 0.7744], ["C", "1a", 0, 0, 0], ["C", "3e", 0.5, 0, 0]], "relaxed_in": "r²SCAN", "starting_structure": "a calculated one from the Alexandria database"}, "ground_state": {"method": "r²SCAN", "program": "our DFT code", "energy_above_hull_meV_per_atom": 98, "magnetic_order": "none"}, "run_times": {"this_property": ["Our DFT code, r²SCAN single point with Bader charges (12 atoms, 576 k-points): 44 s on 4 vCPUs (Intel Xeon)."]}}